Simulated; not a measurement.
{"formula": "BeI2", "space_group": "I4_1/acd", "property": "relaxed structure and ground state", "method": {"name": "r²SCAN0", "program": "dft", "in_general": "The crystal is relaxed with density functional theory in a plane-wave PAW code, using r²SCAN0, a hybrid of r²SCAN with a quarter of exact exchange, with spin. DFT starts from a learned potential's guess (PET-MAD or PET-OMat) where that lies near the starting structure, and from the starting structure too where the guess goes far. A few collinear magnetic orders are tried wherever a moment survives, and the relaxation keeps the starting symmetry unless such an order lowers it. All this is at 0 K, for perfectly ordered crystals, without zero-point energy, spin–orbit coupling, a Hubbard U or long-range dispersion forces. Here r²SCAN relaxes each crystal first and searches its magnetic orders. r²SCAN0 then relaxes it again on a coarser k-mesh, and its energy is corrected to the usual mesh by the change that r²SCAN shows between the two. In HSE06, where we tested it, that leaves an error of about 2 meV per atom in an insulator, and up to 20 in a metal. Where both functionals give a crystal no moments and a gap of over 0.15 eV, and r²SCAN shows that the coarser mesh displaces its structure, that is corrected in the same way.", "caveats": ["Spin–orbit coupling, which is left out, may narrow this gap. In our tests on 207 iodides, pooled over methods from PBE and r²SCAN to hybrids and G₀W₀, it took 0.2 eV off the gap in the median, and up to 0.5."]}, "structure": {"origin_choice": 2, "cell": {"a": 12.692, "c": 21.103}, "sites": [["Be", "32g", 0.0852, 0.1261, 0.3112], ["I", "16d", 0, 0.25, 0.0088], ["I", "16e", 0.1871, 0, 0.25], ["I", "32g", 0.0378, 0.031, 0.8757]], "relaxed_in": "r²SCAN0", "starting_structure": "a measured one from the Crystallography Open Database", "before_relaxation": {"space_group": "I4_1/acd", "origin_choice": 2, "cell": {"a": 12.19, "c": 21.325}, "sites": [["Be", "32g", 0.094, 0.127, 0.3118], ["I", "16d", 0, 0.25, 0.0073], ["I", "16e", 0.2057, 0, 0.25], ["I", "32g", 0.0277, 0.0202, 0.8757]]}}, "values": {"volume_Å3_per_atom": 35.41, "density_g_per_cm3": 4.11, "formation_energy_eV_per_atom": -0.739, "band_gap_eV": 6.12, "least_direct_gap_eV": 6.12, "magnetic_order": "none"}, "measured": ["Measured at an unlisted temperature: a = 12.190 Å and c = 21.325 Å (Zhurnal Neorganicheskoi Khimii 45, 1619, 2000; COD 1526855). The relaxed volume is 7.3% larger. In the measured cell, the relaxed fractional coordinates put every atom within 0.23 Å of its measured place."], "notes_on_the_results": {"notes": ["Relaxed BeI₂: space group I4_1/acd, 48 atoms in the primitive cell, 35.41 Å³ per atom, 4.11 g/cm³", "Neighbours: Be has 4 I at 2.40 to 2.43 Å [BeI₄ tetrahedron, angles 102 to 113°]. I1 has 2 Be at 2.41 Å (104° apart). I2 has 2 Be at 2.43 Å (116° apart). I3 has 2 Be at 2.40 and 2.42 Å (105° apart). The shortest Be–Be distance is 3.81 Å.", "Formation energy: −0.739 eV per atom, from hcp Be (space group P6_3/mmc) and solid I₂ (space group Cmce).", "Magnetism: no moments.", "r²SCAN had relaxed the crystal to 35.68 Å³ per atom.", "Band gap (r²SCAN0): 6.12 eV, direct, at a point near k = (0, 0, 0.28). Spin–orbit coupling, which is left out, may narrow this gap. In our tests on 207 iodides, pooled over methods from PBE and r²SCAN to hybrids and G₀W₀, it took 0.2 eV off the gap in the median, and up to 0.5. On this structure r²SCAN's gap is 4.64 eV, and direct. Here k is in the reciprocal axes of the conventional cell."]}, "run_times": {"this_calculation": ["The learned potential PET-MAD, first guess at the structure, which DFT may not use (48 atoms): 15 s on 4 vCPUs (AMD EPYC).", "r²SCAN single point, 2 runs (48 atoms): 19 s (3×3×3 k-mesh) and 21 s (2×2×2 k-mesh, spin-polarised) on 16 vCPUs (AMD EPYC).", "r²SCAN single point (48 atoms, 4 k-points): 69 s on 4 vCPUs (Intel Xeon).", "r²SCAN relaxation, 3 runs (48 atoms): from 14 s (2×2×2 k-mesh, 2 steps) to 26 s (2×2×2 k-mesh, 5 steps) on 16 vCPUs (AMD EPYC), summing to 61 s.", "r²SCAN0 relaxation (48 atoms, 4 k-points, 4 steps): 99 s on 32 vCPUs (AMD EPYC).", "r²SCAN single point with band energies, 3 runs (48 atoms, 2×2×2 k-mesh): from 14 s (bands at 5 k-points) to 25 s (bands at 15 k-points) on 16 vCPUs (AMD EPYC), summing to 61 s.", "r²SCAN0 single point with band energies (48 atoms, 4 k-points, bands at 1 k-point): 40 s on 32 vCPUs (AMD EPYC).", "Together these used 2.0 vCPU-hours."]}}